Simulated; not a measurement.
{"formula": "LaMgCuGa2", "space_group": "I-4m2", "property": "Bader charges", "method": {"name": "r²SCAN, with Bader's analysis of the density", "program": "our DFT code", "known_error": "In our tests on over 100 crystals, our DFT code's and VASP's mean charges of an element differed by 0.01 e in the median, and by about 0.3 e at most, in perchlorates, where our DFT code's match a calculation with all the electrons."}, "notes": ["A Bader charge is not an oxidation state: in a salt it's usually smaller, and in an alloy it also counts how the atoms share the space.", "Our own script averages the atoms' charges, and gives any maximum of the density on a bond between two like atoms of a non-metal or metalloid to those atoms.", "Electrons between the atoms, as in an electride, count as an atom's unless the density has a maximum there."], "values": {"mean_charges_e": {"La": 1.45, "Mg": 1.48, "Cu": -0.6, "Ga": -1.17}, "mean_basin_volumes_Å3": {"La": 23.7, "Mg": 6.7, "Cu": 20.1, "Ga": 25.9}}, "structure": {"cell": {"a": 4.321, "c": 10.948}, "sites": [["La", "2a", 0, 0, 0], ["Mg", "2c", 0, 0.5, 0.25], ["Cu", "2d", 0, 0.5, 0.75], ["Ga", "4e", 0, 0, 0.3861]], "relaxed_in": "r²SCAN", "starting_structure": "a calculated one from the Open Quantum Materials Database"}, "ground_state": {"method": "r²SCAN", "program": "our DFT code", "energy_above_hull_meV_per_atom": 78, "magnetic_order": "none"}, "run_times": {"this_property": ["Our DFT code, r²SCAN single point with Bader charges (5 atoms, 864 k-points): 20 s on 4 vCPUs (AMD EPYC)."]}}